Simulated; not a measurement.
{"title": "In in place of Si, by its depth in Si(001)-2×1, strained by +1.5% in its plane", "sort": "surface segregation", "process": "epitaxy on Si from the vapour, or its doping, pretreatment or contamination", "equation": "In (deep) + Si (shallow) → In (shallow) + Si (deep)", "surface": "Si(001)-2×1, strained by +1.5% in its plane: rows of dimers, eight to a cell. It is clean.", "series": [{"series": "surface segregation, as the dopant changes (crystal: Si; face: (001)-2×1; cover: none; strain: strained by +1.5% in its plane)", "what_changes": "the dopant", "here": "In"}, {"series": "surface segregation, as the strain changes (dopant: In; crystal: Si; face: (001)-2×1; cover: none)", "what_changes": "the strain", "here": "strained by +1.5% in its plane"}, {"series": "surface segregation, as the cover changes (dopant: In; crystal: Si; face: (001)-2×1; strain: strained by +1.5% in its plane)", "what_changes": "the cover", "here": "none"}], "method": {"slab": "The slab has 14 atomic layers, and was built, before its strain, at the bulk's r²SCAN+rVV10 lattice constants. Its lowest two layers are held, as is the underside's ending of H. The top's reconstruction and cover were chosen, and weren't tested against others. The dopant was relaxed from the lattice's sites. No other form, such as an interstitial, was searched for. For this record DFT relaxed all but the 64 held atoms of the slab's 256 (InSi₂₂₃H₃₂), in a periodic cell of 15.61 by 15.61 Å at 90° (2.44 nm²) that is 32.5 Å high.", "dft": "Plane-wave PAW DFT in our DFT code, with a cutoff of 510 eV (around which the plane waves fade out), the single k-point (0.25, 0.25), Gaussian smearing of 0.02 eV and a dipole correction. Structures were converged on r²SCAN+rVV10's own forces, to 0.03 eV/Å unless a doubt says otherwise, by our optimiser, in which a learned potential only chooses the next point. Each energy is then a single point with a search for lower electronic states, magnetic ones included. The values in HSE06-D3(BJ), rev-vdW-DF2 and RPBE are such single points on r²SCAN+rVV10's structures, and not those methods' own minima or saddles. RPBE has no dispersion term, so can put a state that dispersion binds, as it does a large adsorbed molecule, far too high.", "search": "Each slab was relaxed by DFT from the built lattice, with no search for rebuilt forms, so a lower form may exist. DFT also began from forms that like cases had found.", "warnings": "The optimiser's points go through the program's interface for dynamics, which can warn of a trajectory's energy whenever the search jumps to an unrelated structure. A real change of electronic state at a given structure shows against its single point, and is then listed as a doubt."}, "known_errors": ["This sort of step missed our check against measurements. Against 6 measured segregation enthalpies on Si(001) and Ge(001), r²SCAN+rVV10 was off by 0.29 eV on average (53% of their mean size), and too low in 4. On the same structures the error was 0.30 eV (53%) in HSE06-D3(BJ), 0.26 eV (47%) in rev-vdW-DF2, 0.28 eV (51%) in RPBE. Of 9 differences over 0.3 eV between those cases, r²SCAN+rVV10 had the right sign in 8, and was off by 0.39 eV (72%) on average. The references are all one laboratory's, from growth that may not have reached equilibrium, and no compound was checked.", "On our structures, mostly of non-metals, VASP's single points repeated 133 of r²SCAN+rVV10's barriers to 0.008 eV on average (1% of their mean size), and 159 reaction energies to 0.012 eV (1%). A finer k-mesh moved such values by under 0.01 eV on average (under 1%), and by 0.17 eV at most.", "Segregation energies can depend more on the k-mesh than that average, where the dopant gives a carrier. A dopant can also give its carrier to the surface's own states, and its energy then needn't have levelled off by the deep reference's layer.", "Energies are electronic ones, extrapolated to no smearing, with no zero-point, thermal or entropy terms and no spin–orbit coupling. They hold for this slab and coverage, and the slab's size wasn't varied for this case."], "doubts": ["Some of these results are doubtful; see the notes after them."], "values": [{"quantity": "segregation energy to the top atomic layer", "definition": "The neutral slab's energy with the In atom there, less that with it in the ninth atomic layer, so it's negative where the shallower site is favoured. There is one In atom to 244 Å² of the face, so neither state is the dilute bulk's. A state whose carrier was spread out was also relaxed from the structure and moments of one in which it's trapped.", "eV": {"r²SCAN+rVV10": -1.71, "HSE06-D3(BJ)": -1.75, "rev-vdW-DF2": -1.54, "RPBE": -1.63}, "agreement": "The slab's 3 methods with dispersion agree on the sign, and span 0.21 eV, or 12% of r²SCAN+rVV10's value. RPBE, without dispersion, has the same sign as r²SCAN+rVV10."}, {"quantity": "segregation energy to the second atomic layer", "definition": "As for the value before, at this site.", "eV": {"r²SCAN+rVV10": -0.99, "HSE06-D3(BJ)": -1.01, "rev-vdW-DF2": -0.89, "RPBE": -0.96}, "agreement": "The slab's 3 methods with dispersion agree on the sign, and span 0.12 eV, or 12% of r²SCAN+rVV10's value. RPBE, without dispersion, has the same sign as r²SCAN+rVV10."}, {"quantity": "segregation energy to the third atomic layer (between the dimer rows)", "definition": "As for the value before, at this site.", "eV": {"r²SCAN+rVV10": -0.67, "HSE06-D3(BJ)": -0.75, "rev-vdW-DF2": -0.57, "RPBE": -0.58}, "agreement": "The slab's 3 methods with dispersion agree on the sign, and span 0.18 eV, or 27% of r²SCAN+rVV10's value. RPBE, without dispersion, has the same sign as r²SCAN+rVV10."}, {"quantity": "segregation energy to the third atomic layer (under a dimer row)", "definition": "As for the value before, at this site.", "eV": {"r²SCAN+rVV10": -1.02, "HSE06-D3(BJ)": -0.93, "rev-vdW-DF2": -0.86, "RPBE": -0.89}, "agreement": "The slab's 3 methods with dispersion agree on the sign, and span 0.16 eV, or 16% of r²SCAN+rVV10's value. RPBE, without dispersion, has the same sign as r²SCAN+rVV10."}, {"quantity": "segregation energy to the fourth atomic layer (between the dimer rows)", "definition": "As for the value before, at this site.", "eV": {"r²SCAN+rVV10": -0.48, "HSE06-D3(BJ)": -0.55, "rev-vdW-DF2": -0.38, "RPBE": -0.39}, "agreement": "The slab's 3 methods with dispersion agree on the sign, and span 0.17 eV, or 35% of r²SCAN+rVV10's value. RPBE, without dispersion, has the same sign as r²SCAN+rVV10."}, {"quantity": "segregation energy to the fourth atomic layer (under a dimer row)", "definition": "As for the value before, at this site.", "eV": {"r²SCAN+rVV10": -1.28, "HSE06-D3(BJ)": -1.08, "rev-vdW-DF2": -0.98, "RPBE": -1.04}, "agreement": "The slab's 3 methods with dispersion agree on the sign, and span 0.30 eV, or 23% of r²SCAN+rVV10's value. RPBE, without dispersion, has the same sign as r²SCAN+rVV10."}, {"quantity": "segregation energy to the sixth atomic layer", "definition": "As for the value before, at this site.", "eV": {"r²SCAN+rVV10": -0.11, "HSE06-D3(BJ)": -0.1, "rev-vdW-DF2": 0.01, "RPBE": 0.03}, "agreement": "The slab's 3 methods with dispersion lie on both sides of zero, and span 0.12 eV, or 109% of r²SCAN+rVV10's value."}], "notes": ["HSE06-D3(BJ)'s values are less sure, since the program warned of the state “In in the top atomic layer”, the state “In in the second atomic layer”, the state “In in the third atomic layer (between the dimer rows)”, the state “In in the third atomic layer (under a dimer row)”, the state “In in the fourth atomic layer (between the dimer rows)”, the state “In in the fourth atomic layer (under a dimer row)”, the state “In in the sixth atomic layer” and the state “In in the ninth atomic layer” (dispersion reference change, gap may close)."], "states": {"about": "All of these are r²SCAN+rVV10's, unless a key names another method. An atom's number is its place in the cell, and a bonded neighbour is any atom within about 1.3 times the sum of the covalent radii, which at a saddle can be a mere contact. Bader's charges are left out where their basins were doubtful, and on a slab with covalent bonds between like atoms, where their signs can mislead. Löwdin's are on another scale, and are too positive by the electrons that their orbitals miss, as their mean shows. Atoms' moments are Hirshfeld's. A slab's gap and edges are those of the whole thin slab at its k-points, surface states and underside included, so they aren't the material's own. Those points omit Γ, so they can overstate even the slab's gap, and serve only to compare states. The dipole is the whole cell's, and is positive where its positive end is on top.", "each": [{"state": "In in the top atomic layer", "formula": "InSi₂₂₃H₃₂", "forms_relaxed_by_dft": 2, "bonded_neighbours_Å": {"In11": "Si23 2.57, Si27 2.57, Si12 2.57"}, "loewdin_charges_e": {"In11": 0.25, "mean of all atoms": 0.04}, "moments_muB": {"cell": 1.0, "Si12": 0.58}, "gap_eV": {"r²SCAN+rVV10": 0.41, "HSE06-D3(BJ)": 0.77}, "band_edges_from_the_vacuum_eV": {"r²SCAN+rVV10": {"highest_filled": -5.1, "lowest_empty": -4.7}, "HSE06-D3(BJ)": {"highest_filled": -5.25, "lowest_empty": -4.48}}, "dipole_e_Å": -0.18, "positions_Å": "In11 8.81 7.80 24.27; Si12 11.38 7.80 24.36; Si23 7.83 5.73 23.10; Si27 7.83 9.87 23.10"}, {"state": "In in the second atomic layer", "formula": "InSi₂₂₃H₃₂", "forms_relaxed_by_dft": 5, "bonded_neighbours_Å": {"In23": "Si11 2.52, Si7 2.54, Si38 2.59, Si39 3.04"}, "loewdin_charges_e": {"In23": 0.13, "mean of all atoms": 0.04}, "moments_muB": {"cell": 1.0, "Si12": 0.49}, "gap_eV": {"r²SCAN+rVV10": 0.44, "HSE06-D3(BJ)": 0.8}, "band_edges_from_the_vacuum_eV": {"r²SCAN+rVV10": {"highest_filled": -5.2, "lowest_empty": -4.75}, "HSE06-D3(BJ)": {"highest_filled": -5.34, "lowest_empty": -4.54}}, "dipole_e_Å": -0.27, "positions_Å": "Si7 8.62 3.39 24.83; Si11 8.73 7.56 23.75; In23 7.52 5.36 23.66; Si38 5.70 5.79 21.87; Si39 9.79 6.13 21.80"}, {"state": "In in the third atomic layer (between the dimer rows)", "formula": "InSi₂₂₃H₃₂", "forms_relaxed_by_dft": 2, "bonded_neighbours_Å": {"In38": "Si22 2.55, Si23 2.55, Si58 2.57, Si54 2.57"}, "loewdin_charges_e": {"In38": -0.04, "mean of all atoms": 0.04}, "moments_muB": {"cell": 1.0, "Si7": 0.42}, "gap_eV": {"r²SCAN+rVV10": 0.21, "HSE06-D3(BJ)": 0.5}, "band_edges_from_the_vacuum_eV": {"r²SCAN+rVV10": {"highest_filled": -5.12, "lowest_empty": -4.91}, "HSE06-D3(BJ)": {"highest_filled": -5.27, "lowest_empty": -4.77}}, "dipole_e_Å": -0.15, "positions_Å": "Si22 3.62 6.00 23.36; Si23 7.98 5.84 23.30; In38 5.78 5.86 22.00; Si54 5.82 3.81 20.46; Si58 5.88 7.91 20.46"}, {"state": "In in the third atomic layer (under a dimer row)", "formula": "InSi₂₂₃H₃₂", "forms_relaxed_by_dft": 2, "bonded_neighbours_Å": {"In39": "Si59 2.54, Si55 2.59, Si23 2.72, Si24 2.74, Si11 3.02, Si8 3.10"}, "loewdin_charges_e": {"In39": 0.11, "mean of all atoms": 0.04}, "moments_muB": {"cell": 1.0, "Si12": 0.38, "Si8": 0.13}, "gap_eV": {"r²SCAN+rVV10": 0.27, "HSE06-D3(BJ)": 0.55}, "band_edges_from_the_vacuum_eV": {"r²SCAN+rVV10": {"highest_filled": -5.03, "lowest_empty": -4.76}, "HSE06-D3(BJ)": {"highest_filled": -5.1, "lowest_empty": -4.55}}, "dipole_e_Å": -0.25, "positions_Å": "Si8 10.77 3.92 23.92; Si11 8.57 7.68 23.92; Si23 7.63 5.68 23.44; Si24 11.92 5.83 23.47; In39 9.77 5.93 21.78; Si55 9.70 3.81 20.28; Si59 9.82 7.93 20.20"}, {"state": "In in the fourth atomic layer (between the dimer rows)", "formula": "InSi₂₂₃H₃₂", "forms_relaxed_by_dft": 2, "bonded_neighbours_Å": {"In58": "Si75 2.55, Si42 2.56, Si38 2.56, Si74 2.57"}, "loewdin_charges_e": {"In58": -0.05, "mean of all atoms": 0.04}, "moments_muB": {"cell": 1.0, "Si12": 0.42}, "gap_eV": {"r²SCAN+rVV10": 0.19, "HSE06-D3(BJ)": 0.48}, "band_edges_from_the_vacuum_eV": {"r²SCAN+rVV10": {"highest_filled": -5.09, "lowest_empty": -4.9}, "HSE06-D3(BJ)": {"highest_filled": -5.23, "lowest_empty": -4.76}}, "dipole_e_Å": -0.08, "positions_Å": "Si38 5.82 5.70 22.05; Si42 5.82 9.91 22.05; In58 5.90 7.80 20.59; Si74 3.89 7.80 18.98; Si75 7.87 7.80 18.97"}, {"state": "In in the fourth atomic layer (under a dimer row)", "formula": "InSi₂₂₃H₃₂", "forms_relaxed_by_dft": 3, "bonded_neighbours_Å": {"In59": "Si75 2.58, Si76 2.63, Si11 2.66, Si39 3.04, Si43 3.04"}, "loewdin_charges_e": {"In59": 0.07, "mean of all atoms": 0.04}, "moments_muB": {"cell": 1.0, "Si1": 0.15, "Si6": 0.15, "Si14": 0.15, "Si9": 0.15}, "gap_eV": {"r²SCAN+rVV10": 0.26, "HSE06-D3(BJ)": 0.38}, "band_edges_from_the_vacuum_eV": {"r²SCAN+rVV10": {"highest_filled": -4.77, "lowest_empty": -4.52}, "HSE06-D3(BJ)": {"highest_filled": -4.71, "lowest_empty": -4.33}}, "dipole_e_Å": -0.24, "positions_Å": "Si11 9.07 7.80 23.31; Si39 9.84 5.09 22.08; Si43 9.84 10.52 22.08; In59 9.66 7.80 20.72; Si75 7.67 7.80 19.08; Si76 11.81 7.80 19.21"}, {"state": "In in the sixth atomic layer", "formula": "InSi₂₂₃H₃₂", "forms_relaxed_by_dft": 2, "bonded_neighbours_Å": {"In87": "Si71 2.53, Si103 2.53, Si102 2.54, Si75 2.56"}, "loewdin_charges_e": {"In87": -0.04, "mean of all atoms": 0.04}, "moments_muB": {"cell": 1.0, "Si4": 0.44, "Si3": -0.31, "Si15": 0.28}, "gap_eV": {"r²SCAN+rVV10": 0.18, "HSE06-D3(BJ)": 0.34}, "band_edges_from_the_vacuum_eV": {"r²SCAN+rVV10": {"highest_filled": -5.03, "lowest_empty": -4.85}, "HSE06-D3(BJ)": {"highest_filled": -5.1, "lowest_empty": -4.76}}, "dipole_e_Å": -0.02, "positions_Å": "Si71 7.70 3.76 19.17; Si75 7.76 7.96 19.18; In87 7.78 5.85 17.74; Si102 5.73 5.87 16.26; Si103 9.88 5.86 16.33"}, {"state": "In in the ninth atomic layer", "formula": "InSi₂₂₃H₃₂", "forms_relaxed_by_dft": 3, "bonded_neighbours_Å": {"In139": "Si123 2.53, Si151 2.54, Si155 2.54, Si122 2.55"}, "loewdin_charges_e": {"In139": -0.04, "mean of all atoms": 0.04}, "moments_muB": {"cell": 0.98}, "gap_eV": {"r²SCAN+rVV10": 0.07, "HSE06-D3(BJ)": 0.2}, "band_edges_from_the_vacuum_eV": {"HSE06-D3(BJ)": {"highest_filled": -5.36, "lowest_empty": -5.17}}, "dipole_e_Å": -0.2, "positions_Å": "Si122 5.69 7.80 15.08; Si123 9.90 7.80 15.15; In139 7.84 7.80 13.70; Si151 7.80 5.71 12.26; Si155 7.80 9.90 12.26"}]}, "notes_on_the_results": {"doubts": ["In the deep reference the dopant's carrier is spread out, while with the dopant in some shallower sites it's trapped on one other atom. Those values include that trapping, which a hybrid tends to favour.", "In at least one state a bare dimer is flat, with opposed spins, where the clean face's are buckled. ", "The slab is bonded otherwise in the state “In in the second atomic layer” than in “In in the ninth atomic layer” (Si11–Si39 formed), so the energy between them includes that rebuilding.", "The slab is bonded otherwise in the state “In in the fourth atomic layer (under a dimer row)” than in “In in the ninth atomic layer” (Si7–Si39, Si8–Si39, Si11–In59, Si15–Si43 and Si16–Si43 formed), so the energy between them includes that rebuilding."]}, "run_times": ["a run of our DFT code that needed more memory, 40 runs (256 atoms): 971 to 13,885 s each on 16 vCPUs (AMD EPYC, AMD EPYC 9755, Intel Xeon).", "r²SCAN+rVV10 relaxation in our DFT code, with the learned potential PET-MAD choosing the steps, 40 runs (256 atoms): 803 to 5,717 s each on 32 vCPUs (AMD EPYC, AMD EPYC 9755, Intel Xeon).", "r²SCAN+rVV10 single point in our DFT code, with a search for lower electronic states, 41 runs (256 atoms): 344 to 2,878 s each on 16 vCPUs (AMD EPYC, AMD EPYC 9755, Intel Xeon, Intel Xeon 6975P-C).", "rev-vdW-DF2 single point in our DFT code, with a search for lower electronic states, 8 runs (256 atoms): 230 to 1,073 s each on 16 vCPUs (AMD EPYC, AMD EPYC 9755, Intel Xeon, Intel Xeon 6975P-C).", "RPBE single point in our DFT code, with a search for lower electronic states, 8 runs (256 atoms): 219 to 654 s each on 16 vCPUs (AMD EPYC, Intel Xeon, Intel Xeon 6975P-C).", "HSE06-D3(BJ) single point in our DFT code, with a search for lower electronic states, 8 runs (256 atoms): 35 to 50 s each on one H100.", "r²SCAN+rVV10 relaxation in our DFT code, with the learned potential PET-MAD choosing the steps (256 atoms): 884 s on 16 vCPUs (AMD EPYC)."]}